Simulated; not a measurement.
{"formula": "KCaCrF6", "space_group": "P-31c", "property": "refractive index and optical absorption", "method": {"name": "r²SCAN+U by independent particles, moved to HSE06's gap, without excitons, local fields, phonons or spin–orbit coupling", "program": "dft", "known_error": "We have no test on magnets, and in our tests on 54 other crystals with direct gaps over 1.2 eV, it missed the refractive index measured below the gap by 3% on average."}, "notes": ["In a magnet one shift for all transitions is crude, and those within an ion's own shell, which colour many such crystals, are missing.", "The onsets share the error of HSE06's gap. In our tests on 44 magnetic insulators of 3d metals, HSE06 missed the measured gap, mostly an edge of absorption, by 0.7 eV on average, and was usually too wide.", "Coordinates of k are in the reciprocal axes of the conventional cell.", "The remaining notes are on the crystal's structure and ground state.", "In our tests on five chlorides and bromides, the gap in r²SCAN with a U was up to 1.5 eV too narrow. We have tested no fluoride, whose gap may be several eV too narrow.", "r²SCAN+U can choose the wrong magnetic order, or give one to a crystal that really has none."], "caution": "The crystal's structure or ground state is in some doubt; see the notes after the results.", "values": {"refractive_index_at_long_wavelengths": 1.41, "electronic_permittivity": 1.99, "refractive_index_at_589_nm": 1.42, "refractive_index_at_589_nm_by_polarisation": {"across c": 1.43, "along c": 1.4}, "birefringence_at_long_wavelengths": 0.023, "birefringence_at_589_nm": 0.023, "abbe_number": 80, "onset_of_direct_absorption_at_1_per_μm_eV": 6.11, "onset_above_band_gap_eV": 0.05, "onset_of_direct_absorption_at_10_per_μm_eV": 8.78, "direct_absorption_at_589_nm_per_μm": 0, "efficiency_of_an_ideal_solar_cell_0.5_μm_thick_by_direct_absorption_percent": 0.0}, "structure": {"cell": {"a": 5.657, "c": 10.753}, "sites": [["K", "2b", 0, 0, 0], ["Ca", "2c", "1/3", "2/3", 0.25], ["Cr", "2d", "2/3", "1/3", 0.25], ["F", "12i", 0.0443, 0.3929, 0.6503]], "relaxed_in": "r²SCAN+U (U = 1 eV on Cr)", "starting_structure": "a calculated one from the Alexandria database"}, "ground_state": {"method": "r²SCAN+U", "program": "dft", "energy_above_hull_meV_per_atom": 37, "magnetic_order": "ferromagnetic", "kind_of_order_is_decided_in_this_method": false}, "notes_on_the_results": {"notes": ["Every transition is moved up by 1.77 eV, which makes the least direct gap 6.07 eV, as in HSE06. That is also its band gap.", "The transition across r²SCAN+U's least direct gap, at a point near k = (0.55, −0.11, 0.18), is forbidden or nearly so: its Kane energy 2|p|²/m is under 0.01 eV. The first transition at that point whose mean Kane energy is 1 eV or more lies 2.76 eV higher.", "The polarisations' onsets lie close together: their spread, from where one reaches 1 per μm to where all do, is 0.01 eV.", "Up to 13 eV, the mean ε₂, smoothed by 0.1 eV, has peaks of 1.6 at 8.9 eV, 3.7 at 10.1 eV and 2.2 at 11.5 eV.", "The remaining notes are on the crystal's structure and ground state.", "The magnetic order is undecided, since the lowest states are too close to rank with confidence."]}, "run_times": {"this_property": ["HSE06 single point with band energies (18 atoms, 32 k-points, bands at 3 k-points, spin-polarised): 50 s on 16 vCPUs (Intel Xeon).", "r²SCAN+U single point with independent-particle optics (18 atoms, 196 k-points, 159 bands, k·p interpolation between the k-points, spin-polarised): 88 s on 16 vCPUs (Intel Xeon).", "r²SCAN+U single point with independent-particle optics (18 atoms, 196 k-points, 1 k-point for the optics, 54 empty bands, spin-polarised): 25 s on 16 vCPUs (Intel Xeon).", "Together these used 43 vCPU-minutes."]}}